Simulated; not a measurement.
{"formula": "TbCu2In", "space_group": "Fm-3m", "property": "orbital make-up of the electronic states", "method": {"name": "r²SCAN, with Löwdin's projections of the states", "program": "our DFT code", "known_error": "In our tests on 61 crystals, our DFT code and VASP agreed within 0.05 eV on a centre and 1 point on a share nine times in ten, but another choice of orbitals often changes a share by 10 to 60% of itself, and typically moves a centre by 0.1 eV, or by 0.3 for an early metal's d and 0.7 for a metal's p."}, "notes": ["Our DFT code projects the states on free atoms' orbitals, made orthogonal by Löwdin's method, and our own script averages over energy, so counts and shares are approximate.", "A shell's centre is the mean energy of the middle 80% of its filled states, over all its element's atoms, and its marks are the means around their 10% and 90% points. Its count includes its share of the bonds, so a formally empty shell has one too.", "Energies are from the Fermi level, and states are counted down to −12 eV, or −17 for Tb 5d, In 5s and In 5p. A shell may have gaps between its marks, so its centre is a mean and needn't be a level. Weight in a distant band can pull a mark far out, and the centre too.", "Densities of states are of both spins, and are converged to about 5%, except beside narrow peaks and in dips. Those at the Fermi level are averaged over about 0.1 eV, so beside a steep edge they take in its tail.", "The rest of the states lies in shells that aren't named, such as most elements' outer s, or in no orbital, as between the atoms. Most metals' empty p shells aren't projected on, so their neighbours' counts and shares take in part of that weight.", "The d shell of Tb is wide enough to take in part of the neighbours' states, so its weight in the filled states and at the Fermi level can be too high.", "These states are calculated without spin–orbit coupling, which would split In 5p.", "The remaining notes are on the crystal's structure and ground state.", "Tb is calculated as trivalent, with its 4f electrons held in the core, so their moment and levels are left out. Its PAW file is pslibrary's, regenerated with an added f projector that was set by agreement with VASP."], "structure": {"cell": {"a": 6.593}, "sites": [["Tb", "4a", 0, 0, 0], ["Cu", "8c", 0.25, 0.25, 0.25], ["In", "4b", 0.5, 0.5, 0.5]], "relaxed_in": "r²SCAN", "starting_structure": "a measured one from the Crystallography Open Database"}, "values": {"filled_shells": {"Tb 5d": {"electrons_per_atom": 2.6, "centre_eV": -2.32, "lower_mark_eV": -5.5, "upper_mark_eV": -0.3}, "Cu 3d": {"electrons_per_atom": 9.7, "centre_eV": -3.0, "lower_mark_eV": -3.6, "upper_mark_eV": -2.3}, "In 5s": {"electrons_per_atom": 1.2, "centre_eV": -6.08, "lower_mark_eV": -7.7, "upper_mark_eV": -2.1}, "In 5p": {"electrons_per_atom": 2.6, "centre_eV": -2.52, "lower_mark_eV": -5.0, "upper_mark_eV": -0.5}}, "states_at_the_fermi_level_per_eV_per_atom": 0.32, "mean_states_per_eV_per_atom_in_ranges_from_the_fermi_level": {"−1.5 to 0 eV": 0.51, "−0.3 to 0 eV": 0.4, "0 to 0.3 eV": 0.26, "0 to 1.5 eV": 0.25}, "shares_at_the_fermi_level_percent": {"Tb 5d": 49, "In 5p": 25, "Cu 3d": 13, "In 5s": 1, "the rest": 11}, "states_at_the_fermi_level_per_eV_per_atom_of_its_element": {"Tb 5d": 0.63, "Cu 3d": 0.086, "In 5s": 0.014, "In 5p": 0.33}}, "ground_state": {"method": "r²SCAN", "program": "our DFT code", "energy_above_hull_meV_per_atom": 29, "magnetic_order_without_4f_moments": "none"}, "notes_on_the_results": {"notes": ["Within 1.5 eV of the Fermi level the density of states, per eV and atom and averaged over about 0.1 eV, is highest (0.67) at −0.50 eV. Within 1.5 eV of the Fermi level it is lowest (0.18) at +0.55 eV."]}, "run_times": {"this_property": ["Our DFT code, r²SCAN single point with density of states (4 atoms, 9×9×9 k-mesh, 17×17×17 k-mesh for the density of states): 16 s on 4 vCPUs (AMD EPYC)."]}}